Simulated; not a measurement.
{"formula": "Cr5Si", "space_group": "Cmmm", "property": "band gap", "method": {"name": "HSE06, without phonons or spin–orbit coupling", "program": "dft", "known_error": "In our tests HSE06 closed several narrow gaps, of up to 0.3 eV, and an optical one of 0.75 eV. A zero can also be false where the real crystal has a lower symmetry."}, "notes": ["The remaining notes are on the crystal's structure and ground state.", "r²SCAN puts the magnetic metals Cr, Fe and Co too low in energy beside many of their compounds, so one that has been made can seem unstable, most of all where that element is among its competing phases.", "r²SCAN can give a metal moments that are too large, or that the real one lacks, and can choose the wrong order."], "caution": "Some of these results are doubtful; see the notes after them.", "structure": {"cell": {"a": 4.105, "b": 8.723, "c": 4.113}, "sites": [["Cr", "2a", 0, 0, 0], ["Cr", "4i", 0, 0.3323, 0], ["Cr", "4j", 0, 0.1706, 0.5], ["Si", "2c", 0.5, 0, 0.5]], "relaxed_in": "r²SCAN", "starting_structure": "a calculated one from the Alexandria database"}, "values": {"band_gap_eV": 0.0}, "ground_state": {"method": "r²SCAN", "program": "dft", "energy_above_hull_meV_per_atom": 44, "band_gap_eV": 0.0, "magnetic_order": "antiferromagnetic"}, "notes_on_the_results": {"notes": ["The moments change markedly in HSE06: one on Cr is 2.84 μB, against 1.97 μB in r²SCAN.", "In a metal a hybrid usually overstates the moments of d electrons, so the larger moment needn't be the right one."]}, "run_times": {"this_property": ["HSE06 single point with band energies (12 atoms, 147 k-points, bands at 14 k-points, spin-polarised): 15 min on 16 vCPUs (AMD EPYC).", "HSE06 single point (12 atoms, 147 k-points, spin-polarised): 3.8 min on 16 vCPUs (AMD EPYC).", "Together these used 5.1 vCPU-hours."]}}